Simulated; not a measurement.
{"material": "amorphous Be₀.₆Hf₀.₄O₁.₄ on GaN", "family": "amorphous insulators on GaN and silicon carbide", "design": {"channel": "GaN", "host": "Be", "guest": "Hf", "share": 0.4, "nitrogen": 0}, "what": "one cell of amorphous Be₀.₆Hf₀.₄O₁.₄", "formula": "Be30Hf20O70", "method": "Quenched from the melt with the learned potential PET-MAD, which also gave the vibrations, and relaxed with its cell in r²SCAN (our DFT code). The gap with vibrations is from one snapshot, so its difference from the gap at rest is noisy. A gap is at Γ. It passes over one filled level for every 20 anions, and up to as many empty ones that are spread over fewer than ten atoms. The optical permittivity is from r²SCAN in VASP.", "check_against_measurements": {"summary": "Barriers for holes were compared with 18 photoemission values from three groups, mostly of simple oxides on GaN. A change of insulator within one group's values was 0.63 eV off, against 1.03 eV for predicting no change, but among the metal oxides alone it was hardly better than predicting no change. Barriers for electrons failed the same check (1.6 eV off, no better than no change), and oxynitrides, the interface's own dipole and the other properties are unchecked.", "properties": {"barrier for holes": {"bar": "missed, with an error in a change of 0.63 eV, where 0.5 was allowed and predicting no change gives 1.03", "least_change_taken_as_resolved": "0.65 eV"}}, "failed": {"barrier for electrons": "an error in a change of 1.63 eV, against a bar of 0.50 and 1.60 for predicting no change"}}, "known_limit": "Against 12 measured cases on GaN and SiC, ten of this method's conduction edges were within about 0.8 eV, as often high as low. MgO's was about 3 eV too low, and that of an oxide of Al and Ti 1.5 eV too high. So a change in the barrier for electrons between insulators was no better than predicting none.", "caveats": ["By our own rule, a cell is partly crystallised if its cations' strongest Bragg peak is over half a perfect crystal's. Glassy ones have 0.15 to 0.4 of it, and some lie between.", "The hybrid's gaps of these glasses can miss those of real films by about 2 eV either way. Silica's is 9.9 eV against a measured 8.9 (Afanas'ev and Stesmans, 2000), and MgO's barriers on GaN are 2.3 eV for holes and 0.1 for electrons, against a measured 1.2 and 2.8 (Supardan and colleagues, 2019)."], "quench_ps": 15.0, "partly_crystallised": false, "density_g_cm3": 6.324, "optical_permittivity_zz": 3.495, "gap_ev": {"r2scan": 5.067, "hse06": 6.184, "dielectric_dependent_pbe0": 7.292, "dielectric_dependent_pbe0_with_vibrations": 7.024}, "cations": {"Be": {"anions_around": 3.633, "median_bond_angstrom": 1.611}, "Hf": {"anions_around": 6.5, "median_bond_angstrom": 2.107}}, "largest_force_left_ev_angstrom": 0.04, "structure_from_learned_potential": {"lattice_angstrom": [[10.948, 0.0, 0.0], [0.0, 10.948, 0.0], [0.0, 0.0, 10.948]], "sites_fractional": [["Hf", 0.8463, 0.0537, 0.9706], ["Be", 0.8697, 0.7393, 0.5418], ["Hf", 0.1502, 0.0867, 0.1395], ["Be", 0.4815, 0.622, 0.2426], ["Hf", 0.4079, 0.2652, 0.5272], ["O", 0.5423, 0.4953, 0.2182], ["O", 0.8595, 0.3617, 0.1866], ["O", 0.8959, 0.1993, 0.8576], ["O", 0.8279, 0.9814, 0.8037], ["Be", 0.3458, 0.9652, 0.2975], ["O", 0.5391, 0.8523, 0.5188], ["Be", 0.2138, 0.5279, 0.2073], ["O", 0.8691, 0.3629, 0.411], ["O", 0.739, 0.7607, 0.1754], ["Hf", 0.8182, 0.1383, 0.6908], ["Be", 0.4437, 0.9842, 0.5118], ["O", 0.9008, 0.6255, 0.0308], ["Be", 0.7937, 0.3315, 0.5252], ["O", 0.2191, 0.2294, 0.0226], ["Hf", 0.2518, 0.7606, 0.156], ["O", 0.2083, 0.1308, 0.7975], ["O", 0.2386, 0.2367, 0.5597], ["O", 0.6698, 0.2641, 0.5568], ["O", 0.6247, 0.8442, 0.7501], ["O", 0.2809, 0.6679, 0.9973], ["O", 0.182, 0.7097, 0.6604], ["Hf", 0.2549, 0.739, 0.8262], ["O", 0.3351, 0.6064, 0.2545], ["Hf", 0.5849, 0.2934, 0.9268], ["O", 0.1171, 0.6317, 0.1591], ["O", 0.4132, 0.3783, 0.9323], ["O", 0.1469, 0.4993, 0.3395], ["Be", 0.4454, 0.7746, 0.4409], ["O", 0.3349, 0.6975, 0.4839], ["O", 0.3383, 0.9281, 0.4334], ["O", 0.3969, 0.4533, 0.5898], ["O", 0.238, 0.4395, 0.0929], ["O", 0.6748, 0.2024, 0.7859], ["Be", 0.466, 0.3819, 0.2453], ["Hf", 0.6726, 0.0878, 0.4377], ["O", 0.8832, 0.3309, 0.6358], ["Hf", 0.8588, 0.4533, 0.0241], ["Hf", 0.3748, 0.0521, 0.798], ["Be", 0.1262, 0.3357, 0.0962], ["Be", 0.1346, 0.4823, 0.7336], ["Hf", 0.0282, 0.6505, 0.3164], ["Be", 0.0463, 0.8505, 0.9961], ["Be", 0.6028, 0.2832, 0.6908], ["Hf", 0.9104, 0.2052, 0.2935], ["O", 0.9308, 0.8147, 0.2828], ["O", 0.0276, 0.3731, 0.9958], ["O", 0.0488, 0.9445, 0.4761], ["O", 0.3734, 0.8772, 0.8659], ["Be", 0.8062, 0.727, 0.3013], ["O", 0.4397, 0.6505, 0.8036], ["O", 0.4381, 0.2813, 0.1467], ["Be", 0.9977, 0.0762, 0.4993], ["Be", 0.6896, 0.1239, 0.1721], ["O", 0.6006, 0.9159, 0.0052], ["O", 0.7066, 0.0003, 0.6098], ["O", 0.0677, 0.7666, 0.8818], ["O", 0.1594, 0.8971, 0.0729], ["Be", 0.8136, 0.7458, 0.0524], ["Be", 0.8465, 0.4453, 0.2993], ["O", 0.4871, 0.1138, 0.4497], ["Be", 0.5791, 0.9204, 0.642], ["Be", 0.2458, 0.5314, 0.9777], ["O", 0.658, 0.9327, 0.3401], ["O", 0.2189, 0.949, 0.6659], ["O", 0.2333, 0.5233, 0.8304], ["O", 0.5944, 0.4123, 0.7741], ["Hf", 0.1942, 0.838, 0.522], ["O", 0.7685, 0.7459, 0.4442], ["Hf", 0.5621, 0.7666, 0.8991], ["O", 0.0758, 0.3521, 0.7471], ["Be", 0.3362, 0.3254, 0.0475], ["Be", 0.0377, 0.9024, 0.339], ["O", 0.0212, 0.1232, 0.6433], ["Hf", 0.9051, 0.6707, 0.8345], ["Hf", 0.0719, 0.3071, 0.5558], ["O", 0.5356, 0.6762, 0.077], ["O", 0.3115, 0.0859, 0.2328], ["Be", 0.1451, 0.0648, 0.6874], ["O", 0.6666, 0.4401, 0.0195], ["Be", 0.9069, 0.9286, 0.1857], ["Be", 0.5662, 0.0557, 0.0198], ["O", 0.6898, 0.1602, 0.023], ["Be", 0.762, 0.8808, 0.7197], ["O", 0.852, 0.4834, 0.842], ["Be", 0.4337, 0.1461, 0.187], ["O", 0.3973, 0.3776, 0.3716], ["O", 0.9102, 0.8733, 0.0405], ["O", 0.855, 0.1119, 0.4725], ["O", 0.0286, 0.0793, 0.9931], ["Be", 0.6437, 0.8095, 0.4263], ["O", 0.8503, 0.7675, 0.6821], ["O", 0.4547, 0.2465, 0.7023], ["Be", 0.9299, 0.4275, 0.7375], ["O", 0.5343, 0.7282, 0.3319], ["O", 0.006, 0.5618, 0.714], ["O", 0.8623, 0.5836, 0.2925], ["O", 0.1571, 0.8049, 0.3244], ["Hf", 0.3004, 0.5251, 0.4434], ["O", 0.3919, 0.8691, 0.2034], ["O", 0.0094, 0.6903, 0.502], ["Be", 0.0805, 0.6182, 0.6043], ["O", 0.4757, 0.1251, 0.9328], ["O", 0.5488, 0.0619, 0.1686], ["Be", 0.5886, 0.5383, 0.0937], ["O", 0.0695, 0.2452, 0.1939], ["O", 0.4608, 0.0046, 0.6526], ["O", 0.7423, 0.7266, 0.9178], ["Hf", 0.4236, 0.4717, 0.769], ["O", 0.0202, 0.0162, 0.2489], ["Hf", 0.5821, 0.8573, 0.1867], ["Hf", 0.0773, 0.2292, 0.8868], ["O", 0.8185, 0.0465, 0.1635], ["O", 0.0493, 0.1934, 0.4202], ["O", 0.1551, 0.4856, 0.5727], ["O", 0.7121, 0.1948, 0.2952]]}, "structure_after_r2scan": {"lattice_angstrom": [[10.869, -0.014, 0.08], [-0.014, 10.702, -0.045], [0.08, -0.045, 11.199]], "sites_fractional": [["Hf", 0.8429, 0.0493, 0.9712], ["Be", 0.8677, 0.7363, 0.5403], ["Hf", 0.1492, 0.0873, 0.1409], ["Be", 0.4799, 0.6167, 0.2593], ["Hf", 0.4329, 0.2693, 0.5282], ["O", 0.5496, 0.4994, 0.2177], ["O", 0.8552, 0.3613, 0.1856], ["O", 0.8973, 0.1961, 0.8581], ["O", 0.8272, 0.9767, 0.8046], ["Be", 0.3441, 0.9644, 0.3006], ["O", 0.5408, 0.8555, 0.5157], ["Be", 0.2156, 0.5226, 0.2124], ["O", 0.8471, 0.3665, 0.4074], ["O", 0.739, 0.7546, 0.1723], ["Hf", 0.8217, 0.1358, 0.6944], ["Be", 0.4434, 0.9844, 0.5126], ["O", 0.9053, 0.6268, 0.0265], ["Be", 0.7837, 0.3349, 0.5261], ["O", 0.2216, 0.2259, 0.0236], ["Hf", 0.2532, 0.7573, 0.1542], ["O", 0.2063, 0.1292, 0.7965], ["O", 0.2569, 0.2339, 0.5544], ["O", 0.6488, 0.2787, 0.5562], ["O", 0.6224, 0.8419, 0.746], ["O", 0.2771, 0.6707, 0.9936], ["O", 0.1812, 0.7073, 0.6618], ["Hf", 0.2553, 0.7428, 0.8234], ["O", 0.3361, 0.6022, 0.2572], ["Hf", 0.5872, 0.3004, 0.9262], ["O", 0.1185, 0.6257, 0.1643], ["O", 0.4134, 0.3818, 0.9348], ["O", 0.1486, 0.4941, 0.3432], ["Be", 0.4382, 0.7832, 0.4382], ["O", 0.3324, 0.6955, 0.4831], ["O", 0.3407, 0.9225, 0.4332], ["O", 0.4022, 0.458, 0.5904], ["O", 0.2406, 0.4398, 0.0937], ["O", 0.6761, 0.2065, 0.7826], ["Be", 0.4728, 0.3827, 0.2459], ["Hf", 0.6748, 0.077, 0.4356], ["O", 0.8762, 0.328, 0.6333], ["Hf", 0.8604, 0.4531, 0.0255], ["Hf", 0.3802, 0.0636, 0.7951], ["Be", 0.1285, 0.3364, 0.0967], ["Be", 0.1297, 0.481, 0.7382], ["Hf", 0.0296, 0.6476, 0.319], ["Be", 0.0467, 0.8487, 0.9972], ["Be", 0.6036, 0.2921, 0.6958], ["Hf", 0.9095, 0.2117, 0.2975], ["O", 0.9301, 0.815, 0.2809], ["O", 0.0318, 0.3748, 0.9987], ["O", 0.0462, 0.9447, 0.4718], ["O", 0.3741, 0.885, 0.8639], ["Be", 0.8072, 0.727, 0.2977], ["O", 0.436, 0.6527, 0.8027], ["O", 0.4376, 0.2842, 0.1485], ["Be", 0.9953, 0.0779, 0.4974], ["Be", 0.6895, 0.1255, 0.1725], ["O", 0.6077, 0.9205, 0.0023], ["O", 0.7097, 0.9997, 0.6106], ["O", 0.0668, 0.7695, 0.8803], ["O", 0.1582, 0.8952, 0.0754], ["Be", 0.815, 0.7446, 0.0504], ["Be", 0.8325, 0.4463, 0.2968], ["O", 0.4892, 0.109, 0.4448], ["Be", 0.5801, 0.9198, 0.6396], ["Be", 0.2438, 0.5308, 0.9776], ["O", 0.6614, 0.9263, 0.3337], ["O", 0.2196, 0.9447, 0.6619], ["O", 0.229, 0.5193, 0.8324], ["O", 0.5948, 0.4213, 0.7778], ["Hf", 0.1885, 0.8342, 0.5217], ["O", 0.7688, 0.7421, 0.4424], ["Hf", 0.5609, 0.7698, 0.8963], ["O", 0.0709, 0.3477, 0.7493], ["Be", 0.3387, 0.3267, 0.0496], ["Be", 0.0369, 0.904, 0.3368], ["O", 0.0244, 0.118, 0.6397], ["Hf", 0.904, 0.6698, 0.8326], ["Hf", 0.09, 0.2977, 0.5637], ["O", 0.5348, 0.6835, 0.0686], ["O", 0.3089, 0.0855, 0.2354], ["Be", 0.1443, 0.0586, 0.6902], ["O", 0.667, 0.4468, 0.0198], ["Be", 0.9056, 0.9291, 0.1849], ["Be", 0.5682, 0.0613, 0.0196], ["O", 0.6908, 0.1668, 0.023], ["Be", 0.7614, 0.8775, 0.7188], ["O", 0.8549, 0.4766, 0.8459], ["Be", 0.4317, 0.1465, 0.1886], ["O", 0.412, 0.378, 0.3746], ["O", 0.9106, 0.8713, 0.0422], ["O", 0.8536, 0.1139, 0.4721], ["O", 0.0257, 0.0802, 0.9983], ["Be", 0.6411, 0.8022, 0.4212], ["O", 0.849, 0.763, 0.6788], ["O", 0.4514, 0.2533, 0.7102], ["Be", 0.9262, 0.4212, 0.7356], ["O", 0.5327, 0.7271, 0.3349], ["O", 0.0028, 0.5591, 0.7116], ["O", 0.8626, 0.5842, 0.2877], ["O", 0.1571, 0.8061, 0.322], ["Hf", 0.3017, 0.5193, 0.4463], ["O", 0.3927, 0.8674, 0.2067], ["O", 0.0124, 0.6884, 0.5029], ["Be", 0.0803, 0.615, 0.6056], ["O", 0.4783, 0.1284, 0.933], ["O", 0.5482, 0.063, 0.1657], ["Be", 0.5886, 0.547, 0.0936], ["O", 0.0707, 0.2506, 0.1962], ["O", 0.4627, 0.0095, 0.6501], ["O", 0.7428, 0.7276, 0.9158], ["Hf", 0.4196, 0.4692, 0.7682], ["O", 0.0154, 0.0206, 0.2503], ["Hf", 0.5826, 0.8562, 0.1802], ["Hf", 0.0773, 0.2283, 0.8917], ["O", 0.8136, 0.0436, 0.1588], ["O", 0.0478, 0.2019, 0.4227], ["O", 0.1576, 0.4819, 0.5759], ["O", 0.7098, 0.1892, 0.2976]]}, "run_times": ["r²SCAN and HSE06 on the channel's crystal in our DFT code (4 atoms): 11 s on 16 vCPUs (Intel Xeon).", "melt, quench and vibrations of the glass with PET-MAD, 6 runs (120 atoms): 1,316 to 4,186 s each on 4 vCPUs (AMD EPYC, Intel Xeon).", "r²SCAN relaxation of the glass in our DFT code, 6 runs (120 atoms): 196 to 1,055 s each on 16 vCPUs (AMD EPYC, Intel Xeon).", "levels of the glass in our DFT code, once with HSE06 and twice with dielectric-dependent PBE0, 6 runs (120 atoms): 458 to 954 s each on 16 vCPUs (AMD EPYC, Intel Xeon).", "melt and quench of the insulator on the channel with PET-MAD, 10 runs (304 atoms): 1,325 to 2,072 s each on 16 vCPUs (AMD EPYC, Intel Xeon).", "r²SCAN relaxation of the stack in our DFT code, 10 runs (394 atoms): 424 to 914 s each on 16 vCPUs (AMD EPYC, Intel Xeon)."]}